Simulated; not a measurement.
{"formula": "Sm2Fe17N3", "space_group": "R-3m", "property": "electric field gradients and quadrupole couplings", "method": {"name": "r²SCAN", "program": "our DFT code", "known_error": "In our tests on 74 crystals, none a known magnet or with a U, 83 quadrupole couplings lay typically 10% from the measured ones, but small ones can be far off, and in four salts with nearly degenerate d orbitals Fe's Mössbauer splittings were mostly 1.6 to 3 times too large."}, "notes": ["The gradients are for atoms at rest. Vzz is the tensor's principal value of largest size. A coupling is the size of eQVzz/h, for the isotope's tabulated quadrupole moment Q (Stone, IAEA, INDC(NDS)-0833, 2021). A site's number counts its element's sites in the structure's order.", "The gradients are those of the magnetic state, whose order, uneven filling of the orbitals or slight distortion can give a site a gradient or an asymmetry that the structure's symmetry forbids. Where it makes a site's atoms differ, the largest is given. An NQR line leaves out the hyperfine field of that order, which would split it.", "In our tests on five metals of lanthanides with 4f in the core, each relaxed in both codes, our DFT code's and VASP's gradients at atoms other than the lanthanide and Pt differed by up to a quarter, and small ones and their asymmetries by more.", "Any hyperfine field from the 4f moments of Sm is left out.", "The remaining notes are on the crystal's structure and ground state.", "Sm is calculated as trivalent, with its 4f electrons held in the core, so their moment and levels are left out. Its PAW file is pslibrary's, regenerated with an added f projector that was set by agreement with VASP.", "r²SCAN can give a metal moments that are too large, or that the real one lacks, and can choose the wrong order.", "r²SCAN puts the magnetic metals Cr, Fe and Co too low in energy beside many of their compounds, so this crystal's energy above the hull may be too high."], "caution": "Some of these results are doubtful; see the notes after them.", "structure": {"cell": {"a": 8.748, "c": 12.589}, "sites": [["Sm", "6c", 0, 0, 0.3419], ["Fe", "6c", 0, 0, 0.0953], ["Fe", "9d", 0.5, 0, 0.5], ["Fe", "18f", 0.2829, 0, 0], ["Fe", "18h", 0.1618, 0.8382, 0.1799], ["N", "9e", 0.5, 0, 0]], "relaxed_in": "r²SCAN", "starting_structure": "a calculated one from the Materials Project"}, "values": {"sites": {"Sm": {"Vzz_1e21_V_per_m2": null}, "Fe1": {"Vzz_1e21_V_per_m2": 1.01, "asymmetry": 0.0}, "Fe2": {"Vzz_1e21_V_per_m2": 5.49, "asymmetry": 0.17}, "Fe3": {"Vzz_1e21_V_per_m2": -1.72, "asymmetry": 0.58}, "Fe4": {"Vzz_1e21_V_per_m2": 5.29, "asymmetry": 0.44}, "N": {"Vzz_1e21_V_per_m2": -2.12, "asymmetry": 0.04, "Vzz_axis": "at right angles to c", "isotope": "14N", "quadrupole_coupling_size_MHz": 1.05, "highest_NQR_line_MHz": 0.794}}}, "ground_state": {"method": "r²SCAN", "program": "our DFT code", "energy_above_hull_meV_per_atom": 98, "magnetic_order_without_4f_moments": "ferromagnetic"}, "notes_on_the_results": {"notes": ["In 10²¹ V/m², Vzz comes out as +12.9 (asymmetry 0.00) at Sm. That isn't given as a value, since the 4f electrons are frozen as a round shell, which leaves out their own gradient.", "Among the atoms of N, Vzz lies along 3 different directions.", "By Löwdin's projections, N's p orbital along the axis of Vzz holds 1.50 electrons, and the two across it 1.43 each on average. These counts move charge from anions to cations, so they compare only between sites with like neighbours, and to about 0.03 electron. In our tests an imbalance of under 0.2 electron followed the gradient poorly.", "At Fe1, Fe2, Fe3 and Fe4, a coarser mesh of k-points may change the gradient by up to a quarter, or by 0.04 × 10²¹ V/m² where it is small."]}, "run_times": {"this_property": ["Our DFT code, r²SCAN single point with electric field gradients, 2 runs (22 atoms, spin-polarised): 63 s (400 k-points) and 1.8 min (864 k-points) on 16 vCPUs (AMD EPYC).", "Our DFT code, r²SCAN single point (22 atoms, 400 k-points, spin-polarised): 83 s on 16 vCPUs (AMD EPYC).", "Together these used 67 vCPU-minutes."]}}